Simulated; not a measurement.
{"formula": "BaSr4In", "space_group": "P4/mmm", "property": "relaxed structure and formation energy", "method": {"name": "r²SCAN", "program": "dft", "known_error": "On alloys and other crystals with few anions or none in our tests, it missed measured formation enthalpies by 0.05 eV per atom and volumes by 1.5% on average. Its competing phases and elements may have used any of our builds. Put on one zero, their energies agreed within 0.13 meV per atom in nine of ten, but about one magnetic run in fifty ended in another state."}, "notes": ["A learned potential took the relaxation's first steps, and DFT finished it. No distortion of lower symmetry was looked for, except any that an order of spins or orbitals brings, so the crystal may be unstable against one.", "The hull is built from a list of measured and predicted phases of these elements, in the same method. Most of those were relaxed by a learned potential and then loosely by DFT, which in a few left the potential's cell as it was.", "The states at the Fermi level are averaged over about 0.1 eV.", "A label such as Sr1 counts that element's sites, in the structure's order.", "The formation energy is relative to bcc Ba, fcc Sr (ferromagnetic in r²SCAN, unlike the real metal; the moments lower that metal by about 8 meV per Sr atom) and tetragonal In.", "Our list of phases has no other structure of this formula, so none was compared."], "caution": "Some of these results are doubtful; see the notes after them.", "structure": {"cell": {"a": 4.104, "c": 17.857}, "sites": [["Ba", "1a", 0, 0, 0], ["Sr", "2g", 0, 0, 0.3885], ["Sr", "2h", 0.5, 0.5, 0.1982], ["In", "1d", 0.5, 0.5, 0.5]], "relaxed_in": "r²SCAN", "before_relaxation": {"source": "a calculated one from the Alexandria database", "space_group": "P4/mmm", "cell": {"a": 4.204, "c": 16.678}, "sites": [["Ba", "1a", 0, 0, 0], ["Sr", "2g", 0, 0, 0.3848], ["Sr", "2h", 0.5, 0.5, 0.1963], ["In", "1d", 0.5, 0.5, 0.5]]}}, "values": {"formation_energy_eV_per_atom": -0.197, "energy_above_hull_meV_per_atom": 38, "cohesive_energy_eV_per_atom": 2.13, "band_gap_eV": 0.0, "states_at_fermi_level_per_eV_per_atom": 0.41, "unenhanced_sommerfeld_coefficient_mJ_per_K2_per_mol_of_atoms": 0.96, "density_g_per_cm3": 3.33, "volume_Å3_per_atom": 50.12, "magnetic_order": "antiferromagnetic", "kind_of_order_is_decided_in_this_method": true, "net_moment_μB_per_formula_unit": 0.0, "dimensions_of_bonding": 3, "is_polar": false, "nearest_neighbours_Å": {"Sr–In": 3.52, "Sr–Sr": 3.98, "Ba–Ba": 4.1}, "neighbours": {"Ba": "4 Ba at 4.10 Å and 8 Sr at 4.58 Å [cuboctahedron]", "Sr1": "4 In at 3.52 Å and 9 Sr (1 at 3.98, 4 at 4.10 and 4 at 4.47 Å)", "Sr2": "8 Sr (4 at 4.10 and 4 at 4.47 Å) and 4 Ba at 4.58 Å [cuboctahedron]", "In": "8 Sr at 3.52 Å [cube]"}, "lowest_mixture_of_other_formulas": [{"formula": "Sr28In11", "space_group": "Imm2", "share_of_atoms": 0.591, "formation_energy_eV_per_atom": -0.388, "structure_is_from": "the Materials Project"}, {"formula": "BaSr", "space_group": "C2/m", "share_of_atoms": 0.324, "formation_energy_eV_per_atom": -0.016, "structure_is_by_analogy": true}, {"formula": "BaSr17", "space_group": "C2/m", "share_of_atoms": 0.085, "formation_energy_eV_per_atom": -0.006, "structure_is_by_analogy": true}], "energy_above_that_mixture_meV_per_atom": 38}, "notes_on_the_results": {"notes": ["DFT often gives a metal weak moments that the real one lacks, so this one's may not be real."]}, "run_times": {"relaxation_and_ground_state": ["The learned potential PET-MAD, first guess at the structure, which DFT may not use (6 atoms): 11 s on 4 vCPUs (AMD EPYC).", "r²SCAN single point, 17 runs: from 8 s (6 atoms, 100 k-points, light settings) to 56 s (12 atoms, 50 k-points, spin-polarised, light settings) on 4 vCPUs (AMD EPYC), summing to 9.3 min.", "r²SCAN single point (12 atoms, 64 k-points, spin-polarised, light settings): 22 s on 16 vCPUs (AMD EPYC).", "r²SCAN relaxation, 14 runs: from 10 s (6 atoms, 243 k-points, 5 steps) to 89 s (12 atoms, 100 k-points, spin-polarised, 8 steps) on 16 vCPUs (AMD EPYC), summing to 10 min.", "r²SCAN single point with band energies (12 atoms, 144 k-points, bands at 74 k-points, spin-polarised): 41 s on 16 vCPUs (AMD EPYC).", "Together these used 3.6 vCPU-hours."]}}